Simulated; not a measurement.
{"formula": "LaBiAl2O6", "space_group": "Imm2", "property": "Raman spectrum", "method": {"name": "harmonic modes at Γ, from force constants, Born charges and Raman tensors by perturbation theory in r²SCAN, with Placzek's formula for a powder's areas at 532 nm and 300 K, off resonance", "program": "The DFT code, with our own scripts for the modes, their symmetries and their areas", "known_error": "In our tests on 40 insulators, half of 110 measured Raman lines were met within 1.4%, and nine in ten within 7%; the line of largest area was the one that is measured strongest in 8 of 10 crystals (whose spectra we took from memory), and no efficiency was set against a measured one."}, "notes": ["Strongest means of largest area. Widths aren't calculated, and a narrow line may stand taller.", "Only a few kinds of bond are examined in naming a mode's motion, so it may also stretch others.", "Polar modes are given at their transverse frequencies, with only the Raman area that is scattered within about 15 cm⁻¹ of those. Their longitudinal and oblique waves scatter at other frequencies, and are left out of the lines, the total and the shares.", "The vibrations are calculated without spin–orbit coupling, which can shift them with such heavy atoms.", "Stability away from Γ wasn't calculated.", "The remaining notes are on the crystal's structure and ground state.", "With spin–orbit coupling a gap in r²SCAN is usually too narrow, so it needn't be nearer the real one than the gap without."], "structure": {"cell": {"a": 5.377, "b": 7.542, "c": 5.423}, "sites": [["La", "2a", 0, 0, 0], ["Bi", "2b", 0, 0.5, 0.0525], ["Al", "4d", 0, 0.2464, 0.4907], ["O", "2a", 0, 0, 0.4446], ["O", "2b", 0, 0.5, 0.4931], ["O", "8e", 0.2455, 0.273, 0.2273]], "relaxed_in": "r²SCAN", "starting_structure": "a calculated one, made by putting other elements into a structure from the Materials Project or the Crystallography Open Database and relaxing it with the learned potential PET-OMat"}, "values": {"lines_allowed_by_symmetry": 27, "strongest_line_cm-1": 118, "strongest_line_percent_of_area": 25, "strongest_line_efficiency_1e-9_per_cm_per_sr": 410, "total_efficiency_1e-9_per_cm_per_sr": 1700, "lines": [{"frequency_cm-1": 47, "symmetry": "B1", "area_percent_of_strongest": null, "kinetic_energy_and_motion": "O 66%, Bi 27%"}, {"frequency_cm-1": 110, "symmetry": "B2", "area_percent_of_strongest": 47, "kinetic_energy_and_motion": "Bi 55%, La 32%"}, {"frequency_cm-1": 115, "symmetry": "B1", "area_percent_of_strongest": 62, "kinetic_energy_and_motion": "O 53%, Bi 29%, La 16%"}, {"frequency_cm-1": 118, "symmetry": "A1", "area_percent_of_strongest": 100, "kinetic_energy_and_motion": "Bi 43%, O 38%"}, {"frequency_cm-1": 142, "symmetry": "A1", "area_percent_of_strongest": 27, "kinetic_energy_and_motion": "O 47%, La 44%"}, {"frequency_cm-1": 145, "symmetry": "A2", "area_percent_of_strongest": 10, "kinetic_energy_and_motion": "O 100%"}, {"frequency_cm-1": 147, "symmetry": "B1", "area_percent_of_strongest": 19, "kinetic_energy_and_motion": "La 52%, O 40%"}, {"frequency_cm-1": 158, "symmetry": "B2", "area_percent_of_strongest": 9, "kinetic_energy_and_motion": "O 46%, La 40%"}, {"frequency_cm-1": 221, "symmetry": "A1", "area_percent_of_strongest": 57, "kinetic_energy_and_motion": "O 69%"}, {"frequency_cm-1": 310, "symmetry": "B1", "area_percent_of_strongest": "<1", "kinetic_energy_and_motion": "O 99%"}, {"frequency_cm-1": 353, "symmetry": "A2", "area_percent_of_strongest": 2, "kinetic_energy_and_motion": "O 94%"}, {"frequency_cm-1": 357, "symmetry": "A1", "area_percent_of_strongest": 1, "kinetic_energy_and_motion": "O 97%"}, {"frequency_cm-1": 400, "symmetry": "B1", "area_percent_of_strongest": 3, "kinetic_energy_and_motion": "Al 66%, O 33%"}, {"frequency_cm-1": 412, "symmetry": "B2", "area_percent_of_strongest": 4, "kinetic_energy_and_motion": "Al 54%, O 45%; stretches Al–O"}, {"frequency_cm-1": 414, "symmetry": "A1", "area_percent_of_strongest": 10, "kinetic_energy_and_motion": "Al 65%, O 35%; stretches Al–O"}, {"frequency_cm-1": 425, "symmetry": "B2", "area_percent_of_strongest": "<1", "kinetic_energy_and_motion": "O 66%, Al 33%"}, {"frequency_cm-1": 428, "symmetry": "A2", "area_percent_of_strongest": 3, "kinetic_energy_and_motion": "O 65%, Al 35%; stretches Al–O"}, {"frequency_cm-1": 451, "symmetry": "B1", "area_percent_of_strongest": "<1", "kinetic_energy_and_motion": "O 96%"}, {"frequency_cm-1": 462, "symmetry": "B2", "area_percent_of_strongest": 1, "kinetic_energy_and_motion": "O 87%"}, {"frequency_cm-1": 481, "symmetry": "A1", "area_percent_of_strongest": 27, "kinetic_energy_and_motion": "O 66%, Al 33%"}, {"frequency_cm-1": 498, "symmetry": "B2", "area_percent_of_strongest": "<1", "kinetic_energy_and_motion": "Al 61%, O 39%; stretches Al–O"}, {"frequency_cm-1": 503, "symmetry": "A1", "area_percent_of_strongest": 17, "kinetic_energy_and_motion": "Al 65%, O 35%"}, {"frequency_cm-1": 507, "symmetry": "A2", "area_percent_of_strongest": 2, "kinetic_energy_and_motion": "Al 59%, O 41%; stretches Al–O"}, {"frequency_cm-1": 622, "symmetry": "B1", "area_percent_of_strongest": 1, "kinetic_energy_and_motion": "O 93%; stretches Al–O"}, {"frequency_cm-1": 645, "symmetry": "A1", "area_percent_of_strongest": 3, "kinetic_energy_and_motion": "O 94%; stretches Al–O"}, {"frequency_cm-1": 659, "symmetry": "B2", "area_percent_of_strongest": "<1", "kinetic_energy_and_motion": "O 90%; stretches Al–O"}, {"frequency_cm-1": 764, "symmetry": "B2", "area_percent_of_strongest": "<1", "kinetic_energy_and_motion": "O 99%; stretches Al–O"}], "optical_modes_by_where_symmetry_allows_them": {"Raman": "4A2", "Raman and infrared": "8A1 + 7B1 + 8B2"}, "mean_electronic_permittivity": 4.96}, "ground_state": {"method": "r²SCAN", "program": "dft", "energy_above_hull_meV_per_atom": 34, "magnetic_order": "none"}, "notes_on_the_results": {"notes": ["Its lines under 50 cm⁻¹ aren't counted among the strongest, in the shares or in the efficiencies. They lie close to the laser's own line, and their areas go nearly as the inverse square of an unsure frequency. As calculated, and in percent of the strongest line above 50 cm⁻¹, the area is 178 at 47 cm⁻¹.", "In the vibration at 118 cm⁻¹, with the largest move of an atom taken as 0.1 Å, the first-order changes of length include −0.01 to +0.02 Å for Al–O (1.88 to 1.96 Å long, and changing most at 1.88), −0.01 to +0.14 Å for Bi–O (2.36 to 2.75 Å long, and changing most at 2.39) and −0.03 to +0.02 Å for La–O (2.41 to 2.74 Å long, and changing most at 2.41).", "For the three strongest lines above 50 cm⁻¹, the sites with at least 15% of the kinetic energy are: Bi (43%), O2 (22%) and O3 (16%) in the A1 line at 118 cm⁻¹; Bi (29%), O3 (29%), O2 (22%) and La (16%) in the B1 line at 115 cm⁻¹; O3 (36%) and O1 (32%) in the A1 line at 221 cm⁻¹. An element's sites are numbered in the structure's order.", "The remaining notes are on the crystal's structure and ground state.", "The crystal's relaxation began in space group Cm with 10 atoms in the primitive cell, and ended within 0.03 Å of the higher symmetry of space group Imm2.", "Without spin–orbit coupling, a wide gap in r²SCAN of an oxide of Bi is typically within about 10% of the measured edge of absorption."]}, "run_times": {"this_property": ["r²SCAN DFPT Γ-point phonons, permittivity and Born charges with their ground state (10 atoms, 75 k-points, further k-points of its own for the field's response): 33 s on 16 vCPUs (Intel Xeon).", "r²SCAN DFPT Γ-point phonons with their ground state (10 atoms, 7×7×7 k-mesh): 71 s on 16 vCPUs (Intel Xeon).", "r²SCAN DFPT Raman tensors and χ⁽²⁾ with their ground state (10 atoms, 3×3×3 k-mesh, 6×6×6 k-mesh for the density and further k-points of its own for the field's response): 84 s on 16 vCPUs (Intel Xeon).", "Together these used 50 vCPU-minutes."]}}